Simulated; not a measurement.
{"formula": "Sr2Ag2TeSeF2", "space_group": "P4mm", "property": "infrared spectrum", "method": {"name": "r²SCAN, from the harmonic vibrations at Γ and the Born charges", "program": "dft", "known_error": "In our tests of r²SCAN on 200 measured infrared and Raman lines of 41 crystals, half of the frequencies were within 1.6% and nine in ten within 7%, soft ones worst, but no intensity was compared with a measurement."}, "notes": ["By symmetry, the optical modes are 2B1, seen in Raman spectra alone; and 5A1 + 7E, seen in both Raman and infrared spectra.", "Only a few kinds of bond are examined in naming a mode's motion, so it may also stretch others.", "The lines are at their harmonic, transverse frequencies. Stability away from Γ wasn't calculated. Intensities are areas, averaged over directions and for a mole of the formula as it's written. A relative one has the largest as 100, and is null where symmetry forbids the line. Brackets give the direction of the field that is absorbed. Only the main shares of the kinetic energy are given.", "The values leave out spin–orbit coupling.", "The remaining notes are on the crystal's structure and ground state.", "r²SCAN puts Cu's and Ag's filled d levels too high, so such a compound's gap is typically 0.6 to 1.1 eV too narrow, and can close.", "With spin–orbit coupling a gap in r²SCAN is usually too narrow, so it needn't be nearer the real one than the gap without."], "caution": "Some of these results are doubtful; see the notes after them.", "structure": {"cell": {"a": 4.245, "c": 9.521}, "sites": [["Ag", "2c", 0.5, 0, 0], ["Sr", "1a", 0, 0, 0.3356], ["Sr", "1b", 0.5, 0.5, 0.6172], ["Te", "1a", 0, 0, 0.794], ["Se", "1b", 0.5, 0.5, 0.1902], ["F", "2c", 0.5, 0, 0.4791]], "relaxed_in": "r²SCAN", "starting_structure": "a calculated one from the Open Quantum Materials Database"}, "values": {"infrared_active_lines": 12, "strongest_line_cm-1": 275, "its_intensity_km_per_mol": 634, "total_intensity_km_per_mol": 1928, "highest_polar_longitudinal_frequency_cm-1": 352, "lines": [{"frequency_cm-1": 47, "symmetry": "E (⊥ c)", "relative_intensity": 4, "raman_active": true, "kinetic_energy": "Ag 63%, Sr 26%"}, {"frequency_cm-1": 66, "symmetry": "E (⊥ c)", "relative_intensity": 0, "raman_active": true, "kinetic_energy": "Ag 47%, Te 25%, Se 18%"}, {"frequency_cm-1": 70, "symmetry": "B1", "relative_intensity": null, "raman_active": true, "kinetic_energy": "Ag 100%"}, {"frequency_cm-1": 84, "symmetry": "A1 (∥ c)", "relative_intensity": 8, "raman_active": true, "kinetic_energy": "Sr 60%, Ag 24%"}, {"frequency_cm-1": 96, "symmetry": "E (⊥ c)", "relative_intensity": 47, "raman_active": true, "kinetic_energy": "Te 31%, Sr 28%, Se 24%"}, {"frequency_cm-1": 108, "symmetry": "E (⊥ c)", "relative_intensity": 7, "raman_active": true, "kinetic_energy": "Sr 45%, Ag 31%, Se 22%"}, {"frequency_cm-1": 123, "symmetry": "A1 (∥ c)", "relative_intensity": 19, "raman_active": true, "kinetic_energy": "Te 56%, Ag 32%"}, {"frequency_cm-1": 127, "symmetry": "E (⊥ c)", "relative_intensity": 2, "raman_active": true, "kinetic_energy": "Sr 45%, Se 22%, Te 19%"}, {"frequency_cm-1": 134, "symmetry": "A1 (∥ c)", "relative_intensity": 13, "raman_active": true, "kinetic_energy": "Se 58%, Sr 28%"}, {"frequency_cm-1": 164, "symmetry": "A1 (∥ c)", "relative_intensity": 2, "raman_active": true, "kinetic_energy": "Sr 67%, Se 21%"}, {"frequency_cm-1": 215, "symmetry": "E (⊥ c)", "relative_intensity": 98, "raman_active": true, "kinetic_energy": "F 84%, Sr 16%", "motion": "stretches Sr–F"}, {"frequency_cm-1": 222, "symmetry": "B1", "relative_intensity": null, "raman_active": true, "kinetic_energy": "F 100%", "motion": "stretches Sr–F"}, {"frequency_cm-1": 272, "symmetry": "E (⊥ c)", "relative_intensity": 4, "raman_active": true, "kinetic_energy": "F 97%", "motion": "stretches Sr–F"}, {"frequency_cm-1": 275, "symmetry": "A1 (∥ c)", "relative_intensity": 100, "raman_active": true, "kinetic_energy": "F 84%", "motion": "stretches Sr–F"}]}, "ground_state": {"method": "r²SCAN", "program": "dft", "energy_above_hull_meV_per_atom": 17, "magnetic_order": "none"}, "notes_on_the_results": {"notes": ["The second strongest line, at 215 cm⁻¹, is 98% as strong as the strongest, so a small error could make them change places.", "The Born charges, as means over directions and each element's atoms, are 0.98 for Ag, 2.89 for Sr, −1.96 for Te, −2.25 for Se and −1.76 for F. A line's dipole needn't follow from the mean Born charges, since their principal values run from 0.63 to 1.24 for Ag, from −2.23 to −1.41 for Te, from −2.57 to −1.61 for Se and from −2.43 to −1.39 for F."]}, "run_times": {"this_property": ["r²SCAN DFPT Γ-point phonons, permittivity and Born charges with their ground state (8 atoms, 100 k-points, further k-points of its own for the field's response): 48 s on 16 vCPUs (Intel Xeon)."]}}